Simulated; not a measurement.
{"material": "amorphous Sr₀.₈Mg₀.₂O₁ on 4H-SiC", "family": "amorphous insulators on GaN and silicon carbide", "design": {"channel": "4H-SiC", "host": "Sr", "guest": "Mg", "share": 0.2, "nitrogen": 0}, "what": "one periodic stack of amorphous Sr₀.₈Mg₀.₂O₁ and 4H-SiC(0001), with two interfaces", "formula": "Mg10Sr40C120H24O62Si120", "method": "Quenched from the melt with the learned potential PET-MAD, and partly relaxed in r²SCAN with the channel's inner planes held. The barriers use this stack's line-up, HSE06 edges for the channel, and dielectric-dependent PBE0 edges for the vibrating glass. The channel is two mirrored halves, whose backs are capped with hydrogen and face each other across a gap.", "check_against_measurements": {"summary": "Barriers for holes were compared with 18 photoemission values from three groups, mostly of simple oxides on GaN. A change of insulator within one group's values was 0.63 eV off, against 1.03 eV for predicting no change, but among the metal oxides alone it was hardly better than predicting no change. Barriers for electrons failed the same check (1.6 eV off, no better than no change), and oxynitrides, the interface's own dipole and the other properties are unchecked.", "properties": {"barrier for holes": {"bar": "missed, with an error in a change of 0.63 eV, where 0.5 was allowed and predicting no change gives 1.03", "least_change_taken_as_resolved": "0.65 eV"}}, "failed": {"barrier for electrons": "an error in a change of 1.63 eV, against a bar of 0.50 and 1.60 for predicting no change"}}, "known_limit": "Against 12 measured cases on GaN and SiC, ten of this method's conduction edges were within about 0.8 eV, as often high as low. MgO's was about 3 eV too low, and that of an oxide of Al and Ti 1.5 eV too high. So a change in the barrier for electrons between insulators was no better than predicting none.", "caveats": ["By our own rule, a cell is partly crystallised if its cations' strongest Bragg peak is over half a perfect crystal's. Glassy ones have 0.15 to 0.4 of it, and some lie between.", "The hybrid's gaps of these glasses can miss those of real films by about 2 eV either way. Silica's is 9.9 eV against a measured 8.9 (Afanas'ev and Stesmans, 2000), and MgO's barriers on GaN are 2.3 eV for holes and 0.1 for electrons, against a measured 1.2 and 2.8 (Supardan and colleagues, 2019)."], "quench_ps": 13.8, "partly_crystallised": false, "strongest_bragg_peak_of_the_cations": 0.292, "barriers_ev": {"electrons": -1.045, "holes": 2.487}, "r2scan_gap_at_one_k_point_ev": 0.894, "largest_force_left_ev_angstrom": 0.376, "structure_from_learned_potential": {"lattice_angstrom": [[9.228, 5.328, 0.0], [-9.228, 5.328, 0.0], [0.0, 0.0, 50.632]], "sites_fractional": [["Si", 0.005, 0.5021, 0.543], ["Si", 0.1708, 0.8378, 0.5418], ["Si", 0.9984, 0.0035, 0.5416], ["Si", 0.1701, 0.339, 0.5287], ["Si", 0.3366, 0.6736, 0.5426], ["Si", 0.3308, 0.1707, 0.5423], ["Si", 0.506, 0.501, 0.5443], ["Si", 0.6674, 0.8339, 0.5421], ["Si", 0.502, 0.0101, 0.5406], ["Si", 0.6732, 0.339, 0.5439], ["Si", 0.8435, 0.6787, 0.5425], ["Si", 0.8329, 0.166, 0.5427], ["C", 0.1694, 0.6682, 0.5293], ["C", 0.334, 0.0062, 0.5286], ["C", 0.1666, 0.1691, 0.5275], ["C", 0.3395, 0.5062, 0.5298], ["C", 0.5012, 0.838, 0.5292], ["C", 0.5026, 0.3351, 0.5303], ["C", 0.6687, 0.6676, 0.5298], ["C", 0.8322, 0.001, 0.5289], ["C", 0.672, 0.1736, 0.5292], ["C", 0.839, 0.5054, 0.5304], ["C", 0.0062, 0.8416, 0.5285], ["C", 0.9997, 0.3343, 0.5283], ["Si", 0.1669, 0.6674, 0.4921], ["Si", 0.3335, 0.0012, 0.4917], ["Si", 0.1664, 0.1647, 0.4903], ["Si", 0.3367, 0.5031, 0.4909], ["Si", 0.5, 0.8345, 0.492], ["Si", 0.5015, 0.3337, 0.4926], ["Si", 0.6674, 0.6664, 0.4924], ["Si", 0.8322, 0.9993, 0.4919], ["Si", 0.6675, 0.1679, 0.492], ["Si", 0.8342, 0.5013, 0.4926], ["Si", 0.0005, 0.8344, 0.4918], ["Si", 0.9975, 0.3331, 0.4906], ["C", 0.1667, 0.5, 0.4792], ["C", 0.3333, 0.8333, 0.4792], ["C", 0.1667, 1.0, 0.4792], ["C", 0.3333, 0.3333, 0.4792], ["C", 0.5, 0.6667, 0.4792], ["C", 0.5, 0.1667, 0.4792], ["C", 0.6667, 0.5, 0.4792], ["C", 0.8333, 0.8333, 0.4792], ["C", 0.6667, 1.0, 0.4792], ["C", 0.8333, 0.3333, 0.4792], ["C", 0.0, 0.6667, 0.4792], ["C", 0.0, 0.1667, 0.4792], ["Si", 0.1667, 0.5, 0.4418], ["Si", 0.3333, 0.8333, 0.4418], ["Si", 0.1667, 1.0, 0.4418], ["Si", 0.3333, 0.3333, 0.4418], ["Si", 0.5, 0.6667, 0.4418], ["Si", 0.5, 0.1667, 0.4418], ["Si", 0.6667, 0.5, 0.4418], ["Si", 0.8333, 0.8333, 0.4418], ["Si", 0.6667, 1.0, 0.4418], ["Si", 0.8333, 0.3333, 0.4418], ["Si", 0.0, 0.6667, 0.4418], ["Si", 0.0, 0.1667, 0.4418], ["C", 0.1667, 0.6667, 0.4293], ["C", 0.3333, 0.0, 0.4293], ["C", 0.1667, 0.1667, 0.4293], ["C", 0.3333, 0.5, 0.4293], ["C", 0.5, 0.8333, 0.4293], ["C", 0.5, 0.3333, 0.4293], ["C", 0.6667, 0.6667, 0.4293], ["C", 0.8333, 0.0, 0.4293], ["C", 0.6667, 0.1667, 0.4293], ["C", 0.8333, 0.5, 0.4293], ["C", 0.0, 0.8333, 0.4293], ["C", 0.0, 0.3333, 0.4293], ["Si", 0.1667, 0.6667, 0.392], ["Si", 0.3333, 0.0, 0.392], ["Si", 0.1667, 0.1667, 0.392], ["Si", 0.3333, 0.5, 0.392], ["Si", 0.5, 0.8333, 0.392], ["Si", 0.5, 0.3333, 0.392], ["Si", 0.6667, 0.6667, 0.392], ["Si", 0.8333, 0.0, 0.392], ["Si", 0.6667, 0.1667, 0.392], ["Si", 0.8333, 0.5, 0.392], ["Si", 0.0, 0.8333, 0.392], ["Si", 0.0, 0.3333, 0.392], ["C", 1.0, 0.5, 0.3797], ["C", 0.1667, 0.8333, 0.3797], ["C", 0.0, 0.0, 0.3797], ["C", 0.1667, 0.3333, 0.3797], ["C", 0.3333, 0.6667, 0.3797], ["C", 0.3333, 0.1667, 0.3797], ["C", 0.5, 0.5, 0.3797], ["C", 0.6667, 0.8333, 0.3797], ["C", 0.5, 1.0, 0.3797], ["C", 0.6667, 0.3333, 0.3797], ["C", 0.8333, 0.6667, 0.3797], ["C", 0.8333, 0.1667, 0.3797], ["Si", 1.0, 0.5, 0.3423], ["Si", 0.1667, 0.8333, 0.3423], ["Si", 0.0, 0.0, 0.3423], ["Si", 0.1667, 0.3333, 0.3423], ["Si", 0.3333, 0.6667, 0.3423], ["Si", 0.3333, 0.1667, 0.3423], ["Si", 0.5, 0.5, 0.3423], ["Si", 0.6667, 0.8333, 0.3423], ["Si", 0.5, 1.0, 0.3423], ["Si", 0.6667, 0.3333, 0.3423], ["Si", 0.8333, 0.6667, 0.3423], ["Si", 0.8333, 0.1667, 0.3423], ["C", 0.1667, 0.6667, 0.3299], ["C", 0.3333, 0.0, 0.3299], ["C", 0.1667, 0.1667, 0.3299], ["C", 0.3333, 0.5, 0.3299], ["C", 0.5, 0.8333, 0.3299], ["C", 0.5, 0.3333, 0.3299], ["C", 0.6667, 0.6667, 0.3299], ["C", 0.8333, 0.0, 0.3299], ["C", 0.6667, 0.1667, 0.3299], ["C", 0.8333, 0.5, 0.3299], ["C", 0.0, 0.8333, 0.3299], ["C", 0.0, 0.3333, 0.3299], ["H", 0.1667, 0.6667, 0.3087], ["H", 0.3333, 0.0, 0.3087], ["H", 0.1667, 0.1667, 0.3087], ["H", 0.3333, 0.5, 0.3087], ["H", 0.5, 0.8333, 0.3087], ["H", 0.5, 0.3333, 0.3087], ["H", 0.6667, 0.6667, 0.3087], ["H", 0.8333, 0.0, 0.3087], ["H", 0.6667, 0.1667, 0.3087], ["H", 0.8333, 0.5, 0.3087], ["H", 0.0, 0.8333, 0.3087], ["H", 0.0, 0.3333, 0.3087], ["Si", 0.9981, 0.4998, 0.0001], ["Si", 0.1569, 0.8296, 0.9977], ["Si", 0.0003, 0.0037, 0.9988], ["Si", 0.1697, 0.3342, 0.9994], ["Si", 0.3319, 0.6668, 0.9987], ["Si", 0.3352, 0.1624, 0.9971], ["Si", 0.4983, 0.4946, 0.9972], ["Si", 0.6647, 0.8273, 0.9992], ["Si", 0.5033, 0.9968, 0.999], ["Si", 0.6668, 0.3319, 0.9988], ["Si", 0.8288, 0.6613, 0.999], ["Si", 0.8349, 0.1686, 0.0099], ["C", 0.1643, 0.6663, 0.0119], ["C", 0.3326, 0.9956, 0.0107], ["C", 0.1688, 0.166, 0.0115], ["C", 0.3343, 0.5003, 0.0117], ["C", 0.5008, 0.8312, 0.0122], ["C", 0.4994, 0.3294, 0.0113], ["C", 0.664, 0.6623, 0.0119], ["C", 0.8319, 0.9987, 0.0127], ["C", 0.666, 0.1666, 0.0131], ["C", 0.8314, 0.4975, 0.0126], ["C", 0.9942, 0.8333, 0.0116], ["C", 0.003, 0.3353, 0.0133], ["Si", 0.1665, 0.6675, 0.0491], ["Si", 0.3326, 0.9988, 0.0485], ["Si", 0.1683, 0.1665, 0.049], ["Si", 0.3344, 0.5003, 0.0489], ["Si", 0.4993, 0.8321, 0.0493], ["Si", 0.4996, 0.333, 0.0487], ["Si", 0.6654, 0.6651, 0.0491], ["Si", 0.833, 0.9982, 0.0506], ["Si", 0.665, 0.1668, 0.0507], ["Si", 0.8327, 0.5003, 0.0495], ["Si", 0.9994, 0.8334, 0.049], ["Si", 0.002, 0.3351, 0.0508], ["C", 0.1667, 0.5, 0.0621], ["C", 0.3333, 0.8333, 0.0621], ["C", 0.1667, 1.0, 0.0621], ["C", 0.3333, 0.3333, 0.0621], ["C", 0.5, 0.6667, 0.0621], ["C", 0.5, 0.1667, 0.0621], ["C", 0.6667, 0.5, 0.0621], ["C", 0.8333, 0.8333, 0.0621], ["C", 0.6667, 1.0, 0.0621], ["C", 0.8333, 0.3333, 0.0621], ["C", 0.0, 0.6667, 0.0621], ["C", 0.0, 0.1667, 0.0621], ["Si", 0.1667, 0.5, 0.0995], ["Si", 0.3333, 0.8333, 0.0995], ["Si", 0.1667, 1.0, 0.0995], ["Si", 0.3333, 0.3333, 0.0995], ["Si", 0.5, 0.6667, 0.0995], ["Si", 0.5, 0.1667, 0.0995], ["Si", 0.6667, 0.5, 0.0995], ["Si", 0.8333, 0.8333, 0.0995], ["Si", 0.6667, 1.0, 0.0995], ["Si", 0.8333, 0.3333, 0.0995], ["Si", 0.0, 0.6667, 0.0995], ["Si", 0.0, 0.1667, 0.0995], ["C", 0.1667, 0.6667, 0.1119], ["C", 0.3333, 0.0, 0.1119], ["C", 0.1667, 0.1667, 0.1119], ["C", 0.3333, 0.5, 0.1119], ["C", 0.5, 0.8333, 0.1119], ["C", 0.5, 0.3333, 0.1119], ["C", 0.6667, 0.6667, 0.1119], ["C", 0.8333, 0.0, 0.1119], ["C", 0.6667, 0.1667, 0.1119], ["C", 0.8333, 0.5, 0.1119], ["C", 0.0, 0.8333, 0.1119], ["C", 0.0, 0.3333, 0.1119], ["Si", 0.1667, 0.6667, 0.1492], ["Si", 0.3333, 0.0, 0.1492], ["Si", 0.1667, 0.1667, 0.1492], ["Si", 0.3333, 0.5, 0.1492], ["Si", 0.5, 0.8333, 0.1492], ["Si", 0.5, 0.3333, 0.1492], ["Si", 0.6667, 0.6667, 0.1492], ["Si", 0.8333, 0.0, 0.1492], ["Si", 0.6667, 0.1667, 0.1492], ["Si", 0.8333, 0.5, 0.1492], ["Si", 0.0, 0.8333, 0.1492], ["Si", 0.0, 0.3333, 0.1492], ["C", 1.0, 0.5, 0.1615], ["C", 0.1667, 0.8333, 0.1615], ["C", 0.0, 0.0, 0.1615], ["C", 0.1667, 0.3333, 0.1615], ["C", 0.3333, 0.6667, 0.1615], ["C", 0.3333, 0.1667, 0.1615], ["C", 0.5, 0.5, 0.1615], ["C", 0.6667, 0.8333, 0.1615], ["C", 0.5, 1.0, 0.1615], ["C", 0.6667, 0.3333, 0.1615], ["C", 0.8333, 0.6667, 0.1615], ["C", 0.8333, 0.1667, 0.1615], ["Si", 1.0, 0.5, 0.1989], ["Si", 0.1667, 0.8333, 0.1989], ["Si", 0.0, 0.0, 0.1989], ["Si", 0.1667, 0.3333, 0.1989], ["Si", 0.3333, 0.6667, 0.1989], ["Si", 0.3333, 0.1667, 0.1989], ["Si", 0.5, 0.5, 0.1989], ["Si", 0.6667, 0.8333, 0.1989], ["Si", 0.5, 1.0, 0.1989], ["Si", 0.6667, 0.3333, 0.1989], ["Si", 0.8333, 0.6667, 0.1989], ["Si", 0.8333, 0.1667, 0.1989], ["C", 0.1667, 0.6667, 0.2114], ["C", 0.3333, 0.0, 0.2114], ["C", 0.1667, 0.1667, 0.2114], ["C", 0.3333, 0.5, 0.2114], ["C", 0.5, 0.8333, 0.2114], ["C", 0.5, 0.3333, 0.2114], ["C", 0.6667, 0.6667, 0.2114], ["C", 0.8333, 0.0, 0.2114], ["C", 0.6667, 0.1667, 0.2114], ["C", 0.8333, 0.5, 0.2114], ["C", 0.0, 0.8333, 0.2114], ["C", 0.0, 0.3333, 0.2114], ["H", 0.1667, 0.6667, 0.2325], ["H", 0.3333, 0.0, 0.2325], ["H", 0.1667, 0.1667, 0.2325], ["H", 0.3333, 0.5, 0.2325], ["H", 0.5, 0.8333, 0.2325], ["H", 0.5, 0.3333, 0.2325], ["H", 0.6667, 0.6667, 0.2325], ["H", 0.8333, 0.0, 0.2325], ["H", 0.6667, 0.1667, 0.2325], ["H", 0.8333, 0.5, 0.2325], ["H", 0.0, 0.8333, 0.2325], ["H", 0.0, 0.3333, 0.2325], ["Sr", 0.5006, 0.6655, 0.9363], ["Sr", 0.2271, 0.9994, 0.8692], ["O", 0.6792, 0.3431, 0.5762], ["O", 0.2646, 0.5691, 0.6407], ["Sr", 0.1481, 0.4963, 0.9372], ["O", 0.4996, 0.4955, 0.5762], ["O", 0.2859, 0.2973, 0.6682], ["O", 0.4785, 0.9344, 0.6826], ["Sr", 0.8822, 0.8279, 0.9379], ["Sr", 0.1316, 0.2906, 0.5838], ["Sr", 0.8734, 0.4898, 0.7711], ["O", 0.2451, 0.972, 0.7523], ["Sr", 0.4996, 0.5609, 0.8646], ["Mg", 0.835, 0.4868, 0.9497], ["Sr", 0.0107, 0.8882, 0.7316], ["O", 0.986, 0.019, 0.967], ["O", 0.3154, 0.9602, 0.6343], ["O", 0.037, 0.4462, 0.8666], ["Sr", 0.9395, 0.4759, 0.6971], ["O", 0.991, 0.1175, 0.8075], ["O", 0.1282, 0.1716, 0.7291], ["O", 0.6831, 0.8355, 0.9675], ["O", 0.1225, 0.7457, 0.8606], ["O", 0.1172, 0.8808, 0.6909], ["Sr", 0.7367, 0.1226, 0.7016], ["Sr", 0.3453, 0.8506, 0.7264], ["O", 0.8196, 0.4485, 0.911], ["O", 0.7235, 0.6161, 0.8375], ["Sr", 0.0203, 0.0861, 0.6783], ["O", 0.3323, 0.6756, 0.9669], ["Sr", 0.8936, 0.2506, 0.8294], ["O", 0.1838, 0.617, 0.7085], ["Sr", 0.5334, 0.4401, 0.8053], ["Sr", 0.3298, 0.0889, 0.6796], ["O", 0.3347, 0.3351, 0.8393], ["O", 0.9523, 0.937, 0.6393], ["O", 0.5032, 0.0223, 0.5725], ["O", 0.4982, 0.4874, 0.9655], ["O", 0.9876, 0.485, 0.9684], ["Sr", 0.8917, 0.7304, 0.6631], ["O", 0.4784, 0.2473, 0.7223], ["Sr", 0.1588, 0.6631, 0.6049], ["Mg", 0.1492, 0.3663, 0.651], ["Mg", 0.2002, 0.1825, 0.8145], ["O", 0.7637, 0.56, 0.6982], ["O", 0.0238, 0.2492, 0.6229], ["O", 0.814, 0.7169, 0.7667], ["Sr", 0.4674, 0.6156, 0.6146], ["O", 0.5842, 0.0117, 0.7454], ["O", 0.3489, 0.678, 0.575], ["Sr", 0.2227, 0.7384, 0.6656], ["Sr", 0.8245, 0.9914, 0.6084], ["O", 0.0532, 0.0403, 0.8922], ["O", 0.0057, 0.0291, 0.5731], ["Sr", 0.5152, 0.3002, 0.9303], ["O", 0.3019, 0.1732, 0.5738], ["O", 0.0275, 0.4427, 0.7968], ["Sr", 0.5838, 0.7598, 0.6776], ["Sr", 0.7696, 0.079, 0.9498], ["Sr", 0.3807, 0.0597, 0.7905], ["Mg", 0.6153, 0.2102, 0.7464], ["Sr", 0.9209, 0.8509, 0.8109], ["O", 0.3219, 0.7128, 0.9101], ["O", 0.1321, 0.8241, 0.9663], ["O", 0.3784, 0.6907, 0.853], ["O", 0.7841, 0.1356, 0.8705], ["O", 0.0007, 0.3011, 0.6808], ["Sr", 0.1919, 0.6454, 0.8233], ["Sr", 0.1719, 0.3044, 0.8769], ["O", 0.6334, 0.6073, 0.6443], ["O", 0.9505, 0.5838, 0.6346], ["O", 0.3735, 0.415, 0.9054], ["O", 0.8652, 0.7078, 0.5737], ["O", 0.5342, 0.0096, 0.9677], ["Sr", 0.0691, 0.2677, 0.7683], ["Sr", 0.7369, 0.5517, 0.6048], ["O", 0.3055, 0.2607, 0.7804], ["O", 0.7107, 0.8941, 0.9118], ["O", 0.0173, 0.4816, 0.5745], ["Mg", 0.2167, 0.6494, 0.8781], ["O", 0.1884, 0.9942, 0.8202], ["Sr", 0.569, 0.4013, 0.6697], ["O", 0.6591, 0.8338, 0.574], ["Mg", 0.8748, 0.05, 0.8932], ["O", 0.8209, 0.6421, 0.967], ["O", 0.3363, 0.1564, 0.9649], ["O", 0.8491, 0.1768, 0.5744], ["Mg", 0.2986, 0.1766, 0.7443], ["O", 0.9701, 0.2365, 0.9159], ["Sr", 0.6233, 0.5088, 0.7347], ["Sr", 0.6676, 0.8399, 0.7459], ["Sr", 0.8814, 0.584, 0.869], ["Sr", 0.25, 0.4291, 0.7071], ["Mg", 0.8787, 0.3156, 0.8932], ["O", 0.6164, 0.223, 0.6442], ["O", 0.5666, 0.8843, 0.625], ["O", 0.498, 0.6321, 0.7209], ["O", 0.4233, 0.0678, 0.9012], ["Mg", 0.5111, 0.869, 0.588], ["Sr", 0.3325, 0.9006, 0.9399], ["Sr", 0.1134, 0.9479, 0.6057], ["Sr", 0.4709, 0.1713, 0.6025], ["Mg", 0.5126, 0.0035, 0.6456], ["O", 0.6763, 0.3229, 0.9668], ["Sr", 0.1702, 0.1852, 0.937], ["Sr", 0.8523, 0.3268, 0.6139], ["O", 0.8176, 0.3297, 0.7347], ["Sr", 0.5339, 0.9311, 0.8833], ["O", 0.1575, 0.3373, 0.968], ["O", 0.6212, 0.3073, 0.7807], ["O", 0.7932, 0.9294, 0.7047], ["O", 0.1802, 0.8359, 0.5732]]}, "structure_after_r2scan": {"lattice_angstrom": [[9.228, 5.328, 0.0], [-9.228, 5.328, 0.0], [0.0, 0.0, 50.632]], "sites_fractional": [["Si", 0.0042, 0.501, 0.5427], ["Si", 0.1731, 0.8376, 0.5421], ["Si", 0.9969, 0.9994, 0.5419], ["Si", 0.1687, 0.3371, 0.5297], ["Si", 0.335, 0.6699, 0.5421], ["Si", 0.3311, 0.1713, 0.5417], ["Si", 0.5038, 0.4992, 0.5436], ["Si", 0.6691, 0.832, 0.5421], ["Si", 0.5032, 0.0068, 0.5402], ["Si", 0.6684, 0.3334, 0.5434], ["Si", 0.8417, 0.6736, 0.5425], ["Si", 0.8327, 0.1638, 0.5422], ["C", 0.1687, 0.6675, 0.5294], ["C", 0.3352, 0.0056, 0.5288], ["C", 0.1643, 0.1669, 0.5278], ["C", 0.3384, 0.504, 0.5294], ["C", 0.5016, 0.835, 0.5293], ["C", 0.5018, 0.3344, 0.5298], ["C", 0.6689, 0.6659, 0.5299], ["C", 0.8325, 0.9989, 0.5289], ["C", 0.6713, 0.1709, 0.5289], ["C", 0.8364, 0.5015, 0.5305], ["C", 0.0058, 0.8382, 0.5291], ["C", 0.9991, 0.3333, 0.5283], ["Si", 0.1668, 0.6674, 0.4921], ["Si", 0.3338, 0.0012, 0.4918], ["Si", 0.1658, 0.1644, 0.4903], ["Si", 0.3362, 0.5024, 0.4907], ["Si", 0.5001, 0.8339, 0.492], ["Si", 0.5015, 0.3336, 0.4923], ["Si", 0.6675, 0.6661, 0.4924], ["Si", 0.8322, 0.9989, 0.4919], ["Si", 0.6674, 0.1674, 0.4919], ["Si", 0.8337, 0.5006, 0.4926], ["Si", 0.0006, 0.8339, 0.492], ["Si", 0.9977, 0.3328, 0.4905], ["C", 0.1667, 0.5, 0.4792], ["C", 0.3333, 0.8333, 0.4792], ["C", 0.1667, 1.0, 0.4792], ["C", 0.3333, 0.3333, 0.4792], ["C", 0.5, 0.6667, 0.4792], ["C", 0.5, 0.1667, 0.4792], ["C", 0.6667, 0.5, 0.4792], ["C", 0.8333, 0.8333, 0.4792], ["C", 0.6667, 1.0, 0.4792], ["C", 0.8333, 0.3333, 0.4792], ["C", 0.0, 0.6667, 0.4792], ["C", 0.0, 0.1667, 0.4792], ["Si", 0.1667, 0.5, 0.4418], ["Si", 0.3333, 0.8333, 0.4418], ["Si", 0.1667, 1.0, 0.4418], ["Si", 0.3333, 0.3333, 0.4418], ["Si", 0.5, 0.6667, 0.4418], ["Si", 0.5, 0.1667, 0.4418], ["Si", 0.6667, 0.5, 0.4418], ["Si", 0.8333, 0.8333, 0.4418], ["Si", 0.6667, 1.0, 0.4418], ["Si", 0.8333, 0.3333, 0.4418], ["Si", 0.0, 0.6667, 0.4418], ["Si", 0.0, 0.1667, 0.4418], ["C", 0.1667, 0.6667, 0.4293], ["C", 0.3333, 0.0, 0.4293], ["C", 0.1667, 0.1667, 0.4293], ["C", 0.3333, 0.5, 0.4293], ["C", 0.5, 0.8333, 0.4293], ["C", 0.5, 0.3333, 0.4293], ["C", 0.6667, 0.6667, 0.4293], ["C", 0.8333, 0.0, 0.4293], ["C", 0.6667, 0.1667, 0.4293], ["C", 0.8333, 0.5, 0.4293], ["C", 0.0, 0.8333, 0.4293], ["C", 0.0, 0.3333, 0.4293], ["Si", 0.1667, 0.6667, 0.392], ["Si", 0.3333, 0.0, 0.392], ["Si", 0.1667, 0.1667, 0.392], ["Si", 0.3333, 0.5, 0.392], ["Si", 0.5, 0.8333, 0.392], ["Si", 0.5, 0.3333, 0.392], ["Si", 0.6667, 0.6667, 0.392], ["Si", 0.8333, 0.0, 0.392], ["Si", 0.6667, 0.1667, 0.392], ["Si", 0.8333, 0.5, 0.392], ["Si", 0.0, 0.8333, 0.392], ["Si", 0.0, 0.3333, 0.392], ["C", 1.0, 0.5, 0.3797], ["C", 0.1667, 0.8333, 0.3797], ["C", 0.0, 0.0, 0.3797], ["C", 0.1667, 0.3333, 0.3797], ["C", 0.3333, 0.6667, 0.3797], ["C", 0.3333, 0.1667, 0.3797], ["C", 0.5, 0.5, 0.3797], ["C", 0.6667, 0.8333, 0.3797], ["C", 0.5, 1.0, 0.3797], ["C", 0.6667, 0.3333, 0.3797], ["C", 0.8333, 0.6667, 0.3797], ["C", 0.8333, 0.1667, 0.3797], ["Si", 1.0, 0.5, 0.3423], ["Si", 0.1667, 0.8333, 0.3423], ["Si", 0.0, 0.0, 0.3423], ["Si", 0.1667, 0.3333, 0.3423], ["Si", 0.3333, 0.6667, 0.3423], ["Si", 0.3333, 0.1667, 0.3423], ["Si", 0.5, 0.5, 0.3423], ["Si", 0.6667, 0.8333, 0.3423], ["Si", 0.5, 1.0, 0.3423], ["Si", 0.6667, 0.3333, 0.3423], ["Si", 0.8333, 0.6667, 0.3423], ["Si", 0.8333, 0.1667, 0.3423], ["C", 0.1667, 0.6667, 0.3299], ["C", 0.3333, 0.0, 0.3299], ["C", 0.1667, 0.1667, 0.3299], ["C", 0.3333, 0.5, 0.3299], ["C", 0.5, 0.8333, 0.3299], ["C", 0.5, 0.3333, 0.3299], ["C", 0.6667, 0.6667, 0.3299], ["C", 0.8333, 0.0, 0.3299], ["C", 0.6667, 0.1667, 0.3299], ["C", 0.8333, 0.5, 0.3299], ["C", 0.0, 0.8333, 0.3299], ["C", 0.0, 0.3333, 0.3299], ["H", 0.1667, 0.6667, 0.3087], ["H", 0.3333, 0.0, 0.3087], ["H", 0.1667, 0.1667, 0.3087], ["H", 0.3333, 0.5, 0.3087], ["H", 0.5, 0.8333, 0.3087], ["H", 0.5, 0.3333, 0.3087], ["H", 0.6667, 0.6667, 0.3087], ["H", 0.8333, 0.0, 0.3087], ["H", 0.6667, 0.1667, 0.3087], ["H", 0.8333, 0.5, 0.3087], ["H", 0.0, 0.8333, 0.3087], ["H", 0.0, 0.3333, 0.3087], ["Si", 0.9981, 0.4992, 0.0005], ["Si", 0.1557, 0.8287, 0.9979], ["Si", 0.0003, 0.0046, 0.9994], ["Si", 0.1694, 0.335, 0.9996], ["Si", 0.3318, 0.6675, 0.9992], ["Si", 0.3351, 0.1627, 0.9974], ["Si", 0.4979, 0.4957, 0.9975], ["Si", 0.665, 0.8277, 0.9997], ["Si", 0.5042, 0.9966, 0.9994], ["Si", 0.6671, 0.3321, 0.9991], ["Si", 0.8283, 0.6611, 0.9993], ["Si", 0.8345, 0.1688, 0.0104], ["C", 0.164, 0.6663, 0.0119], ["C", 0.3324, 0.9951, 0.0105], ["C", 0.1694, 0.1669, 0.0115], ["C", 0.3342, 0.5008, 0.0118], ["C", 0.5008, 0.831, 0.0124], ["C", 0.4994, 0.3301, 0.0111], ["C", 0.6638, 0.6621, 0.012], ["C", 0.8317, 0.9991, 0.0128], ["C", 0.6657, 0.1667, 0.0132], ["C", 0.8317, 0.4977, 0.0126], ["C", 0.9939, 0.8335, 0.0116], ["C", 0.0027, 0.3348, 0.0134], ["Si", 0.1663, 0.6674, 0.0491], ["Si", 0.3325, 0.9983, 0.0485], ["Si", 0.1684, 0.1667, 0.049], ["Si", 0.3344, 0.5003, 0.049], ["Si", 0.4992, 0.8319, 0.0494], ["Si", 0.4997, 0.3332, 0.0487], ["Si", 0.6651, 0.6649, 0.0491], ["Si", 0.8329, 0.9984, 0.0507], ["Si", 0.6651, 0.1668, 0.0508], ["Si", 0.8327, 0.5003, 0.0495], ["Si", 0.9993, 0.8334, 0.049], ["Si", 0.0018, 0.3349, 0.0509], ["C", 0.1667, 0.5, 0.0621], ["C", 0.3333, 0.8333, 0.0621], ["C", 0.1667, 1.0, 0.0621], ["C", 0.3333, 0.3333, 0.0621], ["C", 0.5, 0.6667, 0.0621], ["C", 0.5, 0.1667, 0.0621], ["C", 0.6667, 0.5, 0.0621], ["C", 0.8333, 0.8333, 0.0621], ["C", 0.6667, 1.0, 0.0621], ["C", 0.8333, 0.3333, 0.0621], ["C", 0.0, 0.6667, 0.0621], ["C", 0.0, 0.1667, 0.0621], ["Si", 0.1667, 0.5, 0.0995], ["Si", 0.3333, 0.8333, 0.0995], ["Si", 0.1667, 1.0, 0.0995], ["Si", 0.3333, 0.3333, 0.0995], ["Si", 0.5, 0.6667, 0.0995], ["Si", 0.5, 0.1667, 0.0995], ["Si", 0.6667, 0.5, 0.0995], ["Si", 0.8333, 0.8333, 0.0995], ["Si", 0.6667, 1.0, 0.0995], ["Si", 0.8333, 0.3333, 0.0995], ["Si", 0.0, 0.6667, 0.0995], ["Si", 0.0, 0.1667, 0.0995], ["C", 0.1667, 0.6667, 0.1119], ["C", 0.3333, 0.0, 0.1119], ["C", 0.1667, 0.1667, 0.1119], ["C", 0.3333, 0.5, 0.1119], ["C", 0.5, 0.8333, 0.1119], ["C", 0.5, 0.3333, 0.1119], ["C", 0.6667, 0.6667, 0.1119], ["C", 0.8333, 0.0, 0.1119], ["C", 0.6667, 0.1667, 0.1119], ["C", 0.8333, 0.5, 0.1119], ["C", 0.0, 0.8333, 0.1119], ["C", 0.0, 0.3333, 0.1119], ["Si", 0.1667, 0.6667, 0.1492], ["Si", 0.3333, 0.0, 0.1492], ["Si", 0.1667, 0.1667, 0.1492], ["Si", 0.3333, 0.5, 0.1492], ["Si", 0.5, 0.8333, 0.1492], ["Si", 0.5, 0.3333, 0.1492], ["Si", 0.6667, 0.6667, 0.1492], ["Si", 0.8333, 0.0, 0.1492], ["Si", 0.6667, 0.1667, 0.1492], ["Si", 0.8333, 0.5, 0.1492], ["Si", 0.0, 0.8333, 0.1492], ["Si", 0.0, 0.3333, 0.1492], ["C", 1.0, 0.5, 0.1615], ["C", 0.1667, 0.8333, 0.1615], ["C", 0.0, 0.0, 0.1615], ["C", 0.1667, 0.3333, 0.1615], ["C", 0.3333, 0.6667, 0.1615], ["C", 0.3333, 0.1667, 0.1615], ["C", 0.5, 0.5, 0.1615], ["C", 0.6667, 0.8333, 0.1615], ["C", 0.5, 1.0, 0.1615], ["C", 0.6667, 0.3333, 0.1615], ["C", 0.8333, 0.6667, 0.1615], ["C", 0.8333, 0.1667, 0.1615], ["Si", 1.0, 0.5, 0.1989], ["Si", 0.1667, 0.8333, 0.1989], ["Si", 0.0, 0.0, 0.1989], ["Si", 0.1667, 0.3333, 0.1989], ["Si", 0.3333, 0.6667, 0.1989], ["Si", 0.3333, 0.1667, 0.1989], ["Si", 0.5, 0.5, 0.1989], ["Si", 0.6667, 0.8333, 0.1989], ["Si", 0.5, 1.0, 0.1989], ["Si", 0.6667, 0.3333, 0.1989], ["Si", 0.8333, 0.6667, 0.1989], ["Si", 0.8333, 0.1667, 0.1989], ["C", 0.1667, 0.6667, 0.2114], ["C", 0.3333, 0.0, 0.2114], ["C", 0.1667, 0.1667, 0.2114], ["C", 0.3333, 0.5, 0.2114], ["C", 0.5, 0.8333, 0.2114], ["C", 0.5, 0.3333, 0.2114], ["C", 0.6667, 0.6667, 0.2114], ["C", 0.8333, 0.0, 0.2114], ["C", 0.6667, 0.1667, 0.2114], ["C", 0.8333, 0.5, 0.2114], ["C", 0.0, 0.8333, 0.2114], ["C", 0.0, 0.3333, 0.2114], ["H", 0.1667, 0.6667, 0.2325], ["H", 0.3333, 0.0, 0.2325], ["H", 0.1667, 0.1667, 0.2325], ["H", 0.3333, 0.5, 0.2325], ["H", 0.5, 0.8333, 0.2325], ["H", 0.5, 0.3333, 0.2325], ["H", 0.6667, 0.6667, 0.2325], ["H", 0.8333, 0.0, 0.2325], ["H", 0.6667, 0.1667, 0.2325], ["H", 0.8333, 0.5, 0.2325], ["H", 0.0, 0.8333, 0.2325], ["H", 0.0, 0.3333, 0.2325], ["Sr", 0.5022, 0.6742, 0.9375], ["Sr", 0.2192, 0.9926, 0.8723], ["O", 0.6643, 0.3281, 0.5759], ["O", 0.2639, 0.5583, 0.6448], ["Sr", 0.1521, 0.5047, 0.9376], ["O", 0.4948, 0.4946, 0.5757], ["O", 0.254, 0.2704, 0.6696], ["O", 0.4379, 0.8967, 0.6833], ["Sr", 0.8864, 0.8303, 0.939], ["Sr", 0.1303, 0.2717, 0.5843], ["Sr", 0.8468, 0.4793, 0.7763], ["O", 0.175, 0.9353, 0.7614], ["Sr", 0.5043, 0.5891, 0.8651], ["Mg", 0.8376, 0.4885, 0.9502], ["Sr", 0.9629, 0.8611, 0.7344], ["O", 0.9865, 0.0225, 0.9674], ["O", 0.269, 0.9019, 0.6338], ["O", 0.053, 0.4572, 0.868], ["Sr", 0.9209, 0.4439, 0.7058], ["O", 0.9656, 0.1111, 0.8056], ["O", 0.0948, 0.1479, 0.7312], ["O", 0.686, 0.8376, 0.9679], ["O", 0.1154, 0.7469, 0.8567], ["O", 0.0887, 0.8503, 0.6959], ["Sr", 0.6608, 0.0809, 0.7049], ["Sr", 0.295, 0.8569, 0.7284], ["O", 0.8288, 0.4581, 0.911], ["O", 0.7239, 0.6231, 0.8375], ["Sr", 0.979, 0.0713, 0.683], ["O", 0.3324, 0.679, 0.9673], ["Sr", 0.8465, 0.2223, 0.8271], ["O", 0.1681, 0.6002, 0.716], ["Sr", 0.5335, 0.4475, 0.8052], ["Sr", 0.268, 0.0486, 0.6705], ["O", 0.3138, 0.3939, 0.8349], ["O", 0.9415, 0.9285, 0.6432], ["O", 0.5098, 0.0147, 0.5722], ["O", 0.4962, 0.4898, 0.9655], ["O", 0.988, 0.4828, 0.9686], ["Sr", 0.8649, 0.7015, 0.6643], ["O", 0.4492, 0.1846, 0.7315], ["Sr", 0.1663, 0.6625, 0.6057], ["Mg", 0.1333, 0.3502, 0.652], ["Mg", 0.1868, 0.216, 0.813], ["O", 0.7405, 0.5064, 0.6972], ["O", 0.0115, 0.249, 0.6226], ["O", 0.7486, 0.6591, 0.7652], ["Sr", 0.4531, 0.6043, 0.6139], ["O", 0.5418, 0.9674, 0.7492], ["O", 0.3467, 0.6707, 0.5747], ["Sr", 0.1863, 0.6974, 0.6698], ["Sr", 0.8195, 0.9932, 0.6098], ["O", 0.0479, 0.0349, 0.8945], ["O", 0.0009, 0.0166, 0.5739], ["Sr", 0.5162, 0.3114, 0.9319], ["O", 0.3037, 0.1799, 0.573], ["O", 0.0001, 0.4204, 0.7978], ["Sr", 0.5457, 0.7304, 0.6756], ["Sr", 0.7766, 0.0849, 0.9518], ["Sr", 0.3469, 0.0526, 0.7964], ["Mg", 0.5962, 0.1706, 0.7561], ["Sr", 0.9354, 0.87, 0.8154], ["O", 0.3186, 0.7281, 0.9105], ["O", 0.128, 0.8221, 0.9663], ["O", 0.3958, 0.7298, 0.8544], ["O", 0.7892, 0.1447, 0.8713], ["O", 0.9927, 0.3007, 0.6824], ["Sr", 0.1918, 0.5802, 0.8261], ["Sr", 0.1722, 0.3057, 0.8771], ["O", 0.6147, 0.5889, 0.6441], ["O", 0.9397, 0.5905, 0.6307], ["O", 0.3804, 0.4296, 0.9039], ["O", 0.8607, 0.6937, 0.5741], ["O", 0.5386, 0.0099, 0.968], ["Sr", 0.9887, 0.2368, 0.7643], ["Sr", 0.7078, 0.5315, 0.6028], ["O", 0.3115, 0.2594, 0.7813], ["O", 0.709, 0.8958, 0.9119], ["O", 0.0166, 0.4837, 0.5743], ["Mg", 0.2219, 0.6727, 0.8777], ["O", 0.1834, 0.043, 0.8273], ["Sr", 0.5308, 0.3771, 0.6691], ["O", 0.665, 0.8306, 0.5744], ["Mg", 0.8752, 0.0543, 0.8947], ["O", 0.8186, 0.6411, 0.9671], ["O", 0.3361, 0.1561, 0.9651], ["O", 0.8498, 0.1723, 0.5739], ["Mg", 0.2594, 0.1446, 0.7482], ["O", 0.9756, 0.2417, 0.9163], ["Sr", 0.593, 0.4541, 0.7336], ["Sr", 0.6039, 0.778, 0.7443], ["Sr", 0.8793, 0.582, 0.8678], ["Sr", 0.2281, 0.4047, 0.7089], ["Mg", 0.8897, 0.3257, 0.8938], ["O", 0.5411, 0.1787, 0.6471], ["O", 0.5516, 0.8703, 0.6247], ["O", 0.4805, 0.5747, 0.7149], ["O", 0.4239, 0.0811, 0.9023], ["Mg", 0.5117, 0.8578, 0.5867], ["Sr", 0.3345, 0.914, 0.9415], ["Sr", 0.0475, 0.8744, 0.6049], ["Sr", 0.4366, 0.1271, 0.6013], ["Mg", 0.4717, 0.9655, 0.6462], ["O", 0.6775, 0.3231, 0.9669], ["Sr", 0.1696, 0.1877, 0.938], ["Sr", 0.8512, 0.3321, 0.6084], ["O", 0.7982, 0.2903, 0.743], ["Sr", 0.537, 0.9449, 0.8856], ["O", 0.1576, 0.3405, 0.9681], ["O", 0.6147, 0.2738, 0.7905], ["O", 0.747, 0.9077, 0.7065], ["O", 0.1897, 0.8412, 0.5738]]}, "definitions": "The barrier for holes is the channel's valence edge less the insulator's, and that for electrons is the insulator's conduction edge less the channel's. By our own rule, the glass's valence edge passes over one filled level for every 20 anions, which in oxides usually puts it 0.2 to 0.7 eV under the highest, and with nitrogen can put it further. Its conduction edge passes over up to as many empty levels that are spread over fewer than ten atoms.", "run_times": ["r²SCAN and HSE06 on the channel's crystal (8 atoms): 8 s on 16 vCPUs (Intel Xeon).", "melt, quench and vibrations of the glass with PET-MAD, 6 runs (110 atoms): 1,701 to 2,383 s each on 4 vCPUs (AMD EPYC).", "r²SCAN relaxation of the glass in the DFT code, 6 runs (110 atoms): 141 to 866 s each on 16 vCPUs (AMD EPYC, Intel Xeon).", "levels of the glass in the DFT code, once with HSE06 and twice with dielectric-dependent PBE0, 6 runs (110 atoms): 374 to 1,524 s each on 16 vCPUs (AMD EPYC, Intel Xeon).", "melt and quench of the insulator on the channel with PET-MAD, 10 runs (280 atoms): 1,104 to 1,965 s each on 16 vCPUs (AMD EPYC).", "r²SCAN relaxation of the stack in the DFT code, 10 runs (376 atoms): 377 to 716 s each on 16 vCPUs (Intel Xeon)."]}